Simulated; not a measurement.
{"formula": "HfZrO4", "space_group": "P-1", "property": "point defect", "of": {"defect": "O vacancy", "site": ["O", "2i", 0.429, 0.1673, 0.3436]}, "method": {"name": "r²SCAN supercell at one k-point, searched from several starting structures in PBEsol, corrected for its size, and set against HSE06's band edges, with the energies of the states that are stable or nearly so from a larger supercell of 144 atoms", "program": "VASP 6.6.1, with our DFT code for the band edges and the permittivity, and pydefect 0.10.1 for the correction", "known_error": "Seven anion vacancies' levels were 0.6 eV from measured ones on average; formation energies were 0.5 eV off for Schottky and Frenkel pairs, nearly all in halides, and a like calculation of neutral oxygen vacancies was 0.8 eV off; those tests had no larger supercell."}, "notes": ["An element's sites are numbered in the order in which the structure lists them. HSE06 often makes so wide a gap too narrow, by a few tenths of an eV or, in the widest, by over 2 eV, so levels may lie further from one edge or both than is given, and one just inside the true gap may be missed. The edges' error also passes into the formation energies of charged states, and of those with a shallow or localised carrier.", "The remaining notes are on the crystal's structure and ground state.", "The gap in r²SCAN is typically 20 to 30% too narrow, by our tests."], "caution": "Some of these results are doubtful; see the notes after them.", "values": {"host_band_gap_eV": 5.38, "stable_charges": [2, 1, 0], "further_charges_may_be_stable": true, "transition_levels": [{"charges": "+2/+1", "above_valence_band_eV": 3.48, "below_conduction_band_eV": 1.9}, {"charges": "+1/0", "above_valence_band_eV": 4.04, "below_conduction_band_eV": 1.33}], "formation_energy_with_fermi_level_at_valence_band_top_eV": {"+2": -6.3, "+1": -2.82, "0": 1.22}, "formation_energy_with_fermi_level_in_mid_gap_eV": -0.92, "growth_for_these_energies": {"favours_the_defect": "most", "chemical_potentials_from_elements_at_0_K_eV": {"O": -5.42}, "in_equilibrium_with": ["solid HfO₂ from the Materials Project", "solid ZrO (structure by analogy)"]}, "opposite_growth": {"chemical_potentials_from_elements_at_0_K_eV": {"O": -1.1}, "in_equilibrium_with": ["O₂ gas at 1000 K and 1 bar"], "adds_to_formation_energy_eV": 4.32}, "unpaired_electrons": {"+2": 0, "+1": 1, "0": 0}, "capture_of_a_carrier": {"charge_before": 1, "captures": "hole", "zero_phonon_line_eV": 3.48, "relaxation_energy_eV": 1.08, "mean_phonon_energy_meV": 51, "huang_rhys_factor": 21.0, "classical_barrier_to_nonradiative_capture_eV": 1.32, "emission_peak_if_radiative_eV": 2.39, "emission_width_at_300_K_eV": 0.64}}, "structure": {"cell": {"a": 5.134, "b": 5.204, "c": 5.313, "alpha": 89.89, "beta": 80.57, "gamma": 89.85}, "sites": [["Hf", "2i", 0.223, 0.4588, 0.2084], ["Zr", "2i", 0.2246, 0.0427, 0.7095], ["O", "2i", 0.0505, 0.7553, 0.9783], ["O", "2i", 0.052, 0.7404, 0.4781], ["O", "2i", 0.429, 0.1673, 0.3436], ["O", "2i", 0.4319, 0.3343, 0.8448]], "relaxed_in": "r²SCAN", "starting_structure": "an ordered model of a disordered alloy, made by putting other elements into a structure from the Materials Project or the Crystallography Open Database and relaxing it with the learned potential PET-OMat"}, "ground_state": {"method": "r²SCAN", "program": "our DFT code", "energy_above_hull_meV_per_atom": 0, "magnetic_order": "none"}, "notes_on_the_results": {"notes": ["Charges from +2 to 0 were calculated, in a supercell of 72 atoms whose images lie 9.5 Å apart. There, at one mean-value k-point, away from Γ, VASP relaxed 27 defect structures with PBEsol, and then, with r²SCAN, the best at each charge that the defect held. A relaxation stops, often at its first step in the second functional, once it is predicted to gain under 4 meV more in the first or 8 meV in the second, and that gain is counted. One that runs out of steps may have up to 50 meV left. The size correction (after Kumagai and Oba) uses a static permittivity of 16 to 21 by axis. Each of three sites of O had its own search through the charges. The numbers here are for the site O3, on which the defect costs least in r²SCAN, to within 0.1 eV, in mid-gap. Of the four sites that O has, only three were calculated.", "Aligned by the mean electrostatic potential, HSE06's valence-band top lies 0.69 eV below r²SCAN's, and its conduction-band bottom 0.40 eV above r²SCAN's, whose gap is 4.29 eV with the supercell's settings. These values leave out spin–orbit coupling, which hardly changes the ground state's gap. Unless it is said below, a deep level stays put while those edges move, so its depth changes by that edge's shift.", "With r²SCAN, VASP also relaxed the states that are stable or nearly so in a larger supercell, of 144 atoms whose images lie 12.4 Å apart, and corrected them likewise. That changed their energies by +0.01 eV at +2, +0.01 eV at +1 and +0.01 eV at 0. The results include those changes, while the structures, the relaxation that follows a capture and any other state's energy are the first cell's. Counting from the valence-band top, the first cell alone gave (+2/+1) at 3.47 eV; (+1/0) at 4.05 eV.", "At a charge of +2, its nearest Hf (at first 2.04 Å away) moves about 0.25 Å outwards, and its 2 nearest Zr (at first 2.06 to 2.15 Å away) move about 0.2 Å outwards. At a charge of +1, with one unpaired electron and 75% of the atoms' spin on two Zr and one Hf, its nearest Hf (at first 2.04 Å away) moves about 0.15 Å outwards, and its 2 nearest Zr (at first 2.06 to 2.15 Å away) move about 0.1 Å outwards. At a charge of 0, its nearest Hf (at first 2.04 Å away) moves by under 0.05 Å on average, and its 2 nearest Zr (at first 2.06 to 2.15 Å away) move by under 0.05 Å on average.", "At a charge of +1 the defect can capture a hole from the valence-band top, which frees 3.48 eV. The atoms then move, by 2.9 amu^½ Å in mass-weighted distance, and give 1.08 eV to phonons, so the emission peaks at 2.39 eV. Of that relaxation, 0.33 eV is the correction for the cell's size, mostly for the ions' polarisation beyond it. The motion and its forces are only those within the cell. By the forces that set off that motion, the phonons' mean energy is 51 meV, and so the Huang–Rhys factor is 21. That makes the band 0.56 eV wide at half its height in the cold, and 0.64 eV at 300 K. The two states' parabolas cross 1.3 eV up, which is the classical barrier to capture without light. Any error in HSE06's gap passes into these energies. Stiff modes rule the phonons' mean energy, so the Huang–Rhys factor is a lower bound. The hole is taken from its band's edge, though by this method it first traps itself in this crystal, by 0.35 eV, which would lower the zero-phonon line by as much. In our tests in GaN, this method's emission peaks were 0.15 to 0.9 eV too low.", "No run was made at a negative charge, since the search stops where PBEsol shows no level of the defect's own for more electrons, so such a state isn't ruled out.", "The levels on the other sites are only for information, and are from r²SCAN's energies in the first supercell, counted from HSE06's valence-band top. On O2 it costs 0.48 eV more in mid-gap, and has (+2/+1) at 3.34 eV; (+1/0) at 3.70 eV; (0/−1) at 4.97 eV; (−1/−2) at 5.36 eV. On O1 it costs 0.82 eV more in mid-gap, and has (+2/+1) at 3.14 eV; (+1/0) at 3.56 eV; (0/−1) at 4.93 eV; (−1/−2) at 5.28 eV. Another site is within 0.1 eV of the cheapest somewhere in the gap, and its donor, acceptor and deepest levels may differ from the reported site's by over 0.25 eV, so the real crystal may have both sites' levels.", "O₂ is taken as no richer than at 1000 K and 1 bar, and all else is at 0 K. With the Fermi level less than 3.15 eV above the valence-band top its energy is below zero, so it would form until it had pushed the Fermi level back."]}, "run_times": {"this_property": ["Our DFT code, r²SCAN single point (12 atoms, 72 k-points): 6 s on 4 vCPUs (AMD EPYC).", "Our DFT code, HSE06 single point with band energies (12 atoms, 48 k-points, bands at 5 k-points): 41 s on 16 vCPUs (AMD EPYC).", "Our DFT code, r²SCAN single point with band energies (12 atoms, 160 k-points, bands at 4 k-points): 9 s on 4 vCPUs (AMD EPYC).", "Our DFT code, r²SCAN DFPT Γ-point phonons, permittivity and Born charges with their ground state (12 atoms, 72 k-points, further k-points of its own for the field's response): 25 s on 16 vCPUs (AMD EPYC).", "pydefect, finite-size charge corrections, 35 runs: 2 to 3 s each on 4 vCPUs, summing to 98 s.", "Its runs, timed or not, include those on the perfect crystal, and any on an element, but not those behind its hull of competing phases."]}}